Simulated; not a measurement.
{"formula": "Sr2Pd4InGe3", "space_group": "P-4m2", "property": "relaxed structure and formation energy", "method": {"name": "r²SCAN", "program": "dft", "known_error": "On alloys and other crystals with few anions or none in our tests, it missed measured formation enthalpies by 0.05 eV per atom and volumes by 1.5% on average. Its competing phases and elements may have used any of our builds. Put on one zero, their energies agreed within 0.13 meV per atom in nine of ten, but about one magnetic run in fifty ended in another state."}, "notes": ["A learned potential took the relaxation's first steps, and DFT finished it. No distortion of lower symmetry was looked for, except any that an order of spins or orbitals brings, so the crystal may be unstable against one.", "The hull is built from a list of measured and predicted phases of these elements, in the same method. Most of those were relaxed by a learned potential and then loosely by DFT, which in a few left the potential's cell as it was.", "In our tests the cohesive energies of 22 transition metals missed by 0.4 eV per atom on average, and a compound carries its elements' errors in proportion.", "The states at the Fermi level are averaged over about 0.1 eV.", "A label such as Pd1 counts that element's sites, in the structure's order.", "Our list of phases has no other structure of this formula, so none was compared."], "structure": {"cell": {"a": 4.423, "c": 10.499}, "sites": [["Sr", "2g", 0, 0.5, 0.2432], ["Pd", "1a", 0, 0, 0], ["Pd", "1b", 0.5, 0.5, 0], ["Pd", "2g", 0, 0.5, 0.6439], ["In", "1c", 0.5, 0.5, 0.5], ["Ge", "1d", 0, 0, 0.5], ["Ge", "2g", 0, 0.5, 0.8825]], "relaxed_in": "r²SCAN", "before_relaxation": {"source": "a calculated one from the Alexandria database", "space_group": "P-4m2", "cell": {"a": 4.443, "c": 10.673}, "sites": [["Sr", "2g", 0, 0.5, 0.2422], ["Pd", "1a", 0, 0, 0], ["Pd", "1b", 0.5, 0.5, 0], ["Pd", "2g", 0, 0.5, 0.6457], ["In", "1c", 0.5, 0.5, 0.5], ["Ge", "1d", 0, 0, 0.5], ["Ge", "2g", 0, 0.5, 0.8821]]}}, "values": {"formation_energy_eV_per_atom": -0.709, "energy_above_hull_meV_per_atom": 24, "cohesive_energy_eV_per_atom": 4.11, "band_gap_eV": 0.0, "states_at_fermi_level_per_eV_per_atom": 0.51, "unenhanced_sommerfeld_coefficient_mJ_per_K2_per_mol_of_atoms": 1.2, "density_g_per_cm3": 7.55, "volume_Å3_per_atom": 20.54, "magnetic_order": "none", "dimensions_of_bonding": 3, "is_polar": false, "nearest_neighbours_Å": {"Pd–Ge": 2.5, "Pd–In": 2.68, "Sr–Pd": 3.34}, "neighbours": {"Sr": "8 Pd (4 at 3.34 and 4 at 3.38 Å), 6 Ge (4 at 3.39 and 2 at 3.49 Å) and 2 In at 3.49 Å [1 more Ge at 3.79 Å]", "Pd1 and Pd2": "4 Ge at 2.53 Å, 4 Pd at 3.13 Å and 4 Sr at 3.38 Å", "Pd3": "3 Ge (1 at 2.50 and 2 at 2.68 Å), 2 In at 2.68 Å and 4 Sr at 3.34 Å", "In": "4 Pd at 2.68 Å, 4 Ge at 3.13 Å and 4 Sr at 3.49 Å [distorted cuboctahedron]", "Ge1": "4 Pd at 2.68 Å, 4 In at 3.13 Å and 4 Sr at 3.49 Å [distorted cuboctahedron]", "Ge2": "5 Pd (1 at 2.50 and 4 at 2.53 Å) and 4 Sr at 3.39 Å [1 more Sr at 3.79 Å]"}, "shortest_distances_of_other_pairs_Å": {"Ge–Ge": 3.98}, "lowest_mixture_of_other_formulas": [{"formula": "SrPd2Ge2", "space_group": "I4/mmm", "share_of_atoms": 0.5, "formation_energy_eV_per_atom": -0.731, "structure_is_from": "the Materials Project"}, {"formula": "SrPd2InGe", "space_group": "P4/nmm", "share_of_atoms": 0.5, "formation_energy_eV_per_atom": -0.735, "structure_is_by_analogy": true}], "energy_above_that_mixture_meV_per_atom": 24}, "notes_on_the_results": {"notes": ["The formation energy is relative to fcc Sr (ferromagnetic in r²SCAN, unlike the real metal; the moments lower that metal by about 8 meV per Sr atom), fcc Pd (ferromagnetic in r²SCAN, unlike the real metal; the moments lower that metal by about 10 meV per Pd atom), tetragonal In and diamond Ge.", "No lower state came from starting with parallel or opposed spins."]}, "run_times": {"relaxation_and_ground_state": ["The learned potential PET-MAD, first guess at the structure, which DFT may not use (10 atoms): 10 s on 4 vCPUs (Intel Xeon).", "r²SCAN single point, 11 runs (10 atoms): from 15 s (192 k-points, light settings) to 42 s (192 k-points, spin-polarised, light settings) on 4 vCPUs (AMD EPYC), summing to 4.7 min.", "r²SCAN single point, 2 runs (20 atoms, spin-polarised, light settings): 16 s (98 k-points) and 24 s (96 k-points) on 16 vCPUs (AMD EPYC).", "r²SCAN relaxation (10 atoms, 196 k-points, 5 steps): 15 s on 16 vCPUs (AMD EPYC).", "r²SCAN single point with band energies (10 atoms, 256 k-points, bands at 121 k-points): 15 s on 16 vCPUs (AMD EPYC).", "Together these used 38 vCPU-minutes."]}}